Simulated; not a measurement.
{"step": "C2H2* + O* → CHC* + OH*", "face": "Rh(211)", "about": "Part of a network of reactions for the thermal atomic layer deposition of Rh on itself. The slab was cut from the crystal at rev-vdW-DF2's lattice (a = 3.811 Å), and is 8.4 Å thick, with its lowest 50% of atoms held. It has (111) terraces three atoms wide, between (100) steps. In rev-vdW-DF2's tests of this slab with Cl, CO and an adatom, a finer k-mesh than the energies' moved an energy of adsorption by up to 0.02 eV (1.3%), a wider cell (where the site was the same) by 0.006 eV (0.4%), and more held layers by 0.03 eV (1.7%), where the percentages are of those energies' mean size. The clean slab has no moment in rev-vdW-DF2, but r²SCAN+rVV10 has a magnetic state that is 2 meV an atom lower, which isn't used.", "method": "Plane-wave PAW DFT in our DFT code. rev-vdW-DF2 made the structures and vibrations, from starts that learned potentials proposed, and r²SCAN+rVV10, optB88-vdW and RPBE are single points on those structures. optB88-vdW is close kin to rev-vdW-DF2, so their agreement shows little, and RPBE has no dispersion, so it binds large fragments too weakly. A star marks what is adsorbed. Each fragment is alone in its cell on a clean face, where a film that grows is crowded and rough. Energies are electronic, with no zero-point energy unless they say so. The slab is Rh72, with its lowest 36 atoms held, in a cell of 1.07 nm² by 22.5 Å, with a dipole correction. Its k-mesh is 2×2 shifted for structures and 3×3 for energies, which are extrapolated from a Gaussian smearing of 0.2 eV. Each energy had a search for lower electronic states. rev-vdW-DF2's also tested for a magnet, and the other methods have spin only where it found one. Wavenumbers are with the slab held still, so by the reduced mass the stretch of a bond to one of its atoms is too low, by up to about half where that atom is much the lighter. Reactants and products are each at their lowest found, and apart, from runs that aren't among those timed here. Atoms count as bonded within 1.22 times the sum of their covalent radii plus 0.1 Å, and hollows of different stacking aren't told apart.", "search": "The learned potential PET-MAD began 18 scans and 40 guesses with the bonds half made, and refined the lowest, which it also tried at 24 other places. Another learned potential climbed from 32 copies of the lowest tops. DFT tried 4 of the lowest paths, and a lower one may exist. Moves between sites and conformers are taken to be faster than the step. One calculator jumped between all these structures, which is the likely cause of any warning on its trajectory's energy.", "known_errors": ["Against 15 barriers of small molecules on Ru, Rh, Ir and NiAl, derived from measurements (three are those of functionals that match molecular beams, one of them RPBE), the mean absolute error was 0.41 eV (46% of the mean size) in rev-vdW-DF2, 0.50 (55%) in r²SCAN+rVV10, 0.35 (39%) in optB88-vdW and 0.16 (18%) in RPBE. On average rev-vdW-DF2 put the 7 from the gas 0.56 eV (77%) too low, the 5 splittings on the surface 0.29 eV (31%) too low and the 3 recombinations 0.28 eV (22%) too high. In rev-vdW-DF2, 29 differences between them of over 0.2 eV (0.87 on average) were 58% off, and 86% had the right sign. So rev-vdW-DF2 missed our pass mark (0.2 eV and 25%, with differences under 50% off and 85% right in sign). RPBE met it. Trends between faces are barely tested. No measured case had a halogen, a precursor or a large ligand, or was on Mo or a silicide.", "A random 162 steps were searched again on PET-MAD alone, about three times as hard and from another seed. In rev-vdW-DF2 its top was over 0.1 eV lower (about 14% of a typical barrier) in 24, and that much higher in 11. Only 10 of the lower ones were converged saddles that lead to the products, and those were at most 0.5 eV lower.", "As a test of the program alone, VASP made r²SCAN+rVV10 single points on the same structures for 1099 steps of smaller fragments without spin. Its barriers differed from our DFT code's by a mean 0.004 eV (0.6% of their mean size), and by at most 0.03."], "outcome": "The top is a saddle that was converged on DFT's forces, with a negative curvature along its mode. DFT relaxations from its two sides gave the structures before and after it. Those could stop at 0.05 eV/Å, so either may be a shelf and no true minimum.", "top_above_the_reactants_eV": {"rev-vdW-DF2": 1.28, "r²SCAN+rVV10": 1.33, "optB88-vdW": 1.3, "RPBE": 1.3, "range": "0.05 eV, 4% of their mean size (0.05 eV without RPBE)"}, "reaction_energy_eV": {"rev-vdW-DF2": -0.54, "r²SCAN+rVV10": -0.64, "optB88-vdW": -0.5, "RPBE": -0.58, "range": "0.14 eV, 25% of their mean size (0.14 eV without RPBE)", "signs": "agree"}, "rates": {"about": "By transition-state theory, at kT/h over the highest in free energy of the top and the two sides, with no tunnelling, diffusion or count of equivalent paths. Where two fragments meet, a constant is per site, and is to be multiplied by both coverages. The adsorbate's atoms vibrate harmonically on a rigid slab, with imaginary modes and those under 50 cm⁻¹ raised to that, which understates the entropy of what is loosely bound.", "°C": [200, 300, 400], "forward": {"rev-vdW-DF2_zero_point_change_to_the_top_eV": -0.15, "rev-vdW-DF2_prefactor_over_the_top_at_300_°C_per_s": "1.0e+13", "log10_rate_constant_per_s": {"rev-vdW-DF2": [0.9, 3.1, 4.6], "r²SCAN+rVV10": [0.4, 2.7, 4.3], "optB88-vdW": [0.6, 2.9, 4.4], "RPBE": [0.7, 2.9, 4.4], "range": [0.5, 0.4, 0.3], "range_without_RPBE": [0.5, 0.4, 0.3]}}, "backward": {"rev-vdW-DF2_zero_point_change_to_the_top_eV": -0.14, "rev-vdW-DF2_prefactor_over_the_top_at_300_°C_per_s": "5.3e+12", "log10_rate_constant_per_s": {"rev-vdW-DF2": [-5.2, -2.0, 0.2], "r²SCAN+rVV10": [-6.7, -3.3, -0.9], "optB88-vdW": [-5.0, -1.9, 0.3], "RPBE": [-5.8, -2.6, -0.3], "range": [1.7, 1.4, 1.2], "range_without_RPBE": [1.7, 1.4, 1.2]}}}, "in_rev-vdW-DF2": {"apart": {"C2H2*": "C to 2 Rh (×2)", "O*": "O to 2 Rh", "CHC*": "C to 3 Rh; C to 2 Rh", "OH*": "O to 2 Rh"}, "along_the_path": {"before": {"eV_against_the_top_on_the_structures_mesh": -0.78, "parting_C3–H4_Å": 1.09, "forming_H4–O5_Å": 2.23, "bonded": "C to 2 Rh (×2); O to 2 Rh"}, "top": {"eV_against_the_top_on_the_structures_mesh": 0.0, "parting_C3–H4_Å": 1.44, "forming_H4–O5_Å": 1.17, "bonded": "C to 2 Rh (×2); O to 2 Rh"}, "after": {"eV_against_the_top_on_the_structures_mesh": -0.65, "parting_C3–H4_Å": 3.0, "forming_H4–O5_Å": 0.98, "bonded": "C to 3 Rh (×2); O to 2 Rh"}}, "at_the_top": {"bonds_to_the_slab_Å": {"C1–Rh(s)": [2.03, 2.22], "C3–Rh(s)": [2.04, 2.05], "O5–Rh(s)": [1.98, 2.01]}, "own_bonds_Å": {"C1–H2": 1.09, "C1–C3": 1.38, "H4–O5": 1.17}, "bader_charge_e": -0.94, "bader_charges_e": {"C1": -0.27, "H2": 0.1, "C3": -0.36, "H4": 0.46, "O5": -0.87}, "work_function_eV": {"clean": 5.15, "with_it": 5.13}, "d_band_centre_of_the_bonded_atoms_when_clean_eV": -1.76, "largest_move_of_a_slab_atom_Å": 0.11, "wavenumbers_cm-1": "1204i 160 239 312 336 369 463 502 608 700 933 1103 1179 1286 3052", "structure_Å": "C1 0.00 0.00 0.95; H2 0.30 0.26 1.97; C3 -1.19 -0.52 0.50; H4 -2.38 -1.05 1.11; O5 -3.30 -1.75 1.30; Rh(s) -1.02 1.18 -0.62; Rh(s) 1.16 -0.57 -0.62; Rh(s) -1.34 -1.45 -1.32; Rh(s) -4.81 -1.40 0.08; Rh(s) -2.75 -3.24 0.08"}}, "run_times": ["a search for a fragment's poses with the learned potential PET-MAD (76 atoms): 130 s on 16 vCPUs (AMD EPYC).", "a search for a step's saddles with the learned potential PET-MAD (77 atoms): 864 s on 16 vCPUs (Intel Xeon).", "rev-vdW-DF2 search for a saddle and its ends in our DFT code, with the learned potential PET-MAD choosing the steps, 2 runs (77 atoms): 602 to 768 s each on 16 vCPUs (AMD EPYC, Intel Xeon).", "rev-vdW-DF2 relaxation of a slab in our DFT code (72 atoms): 34 s on 16 vCPUs (AMD EPYC).", "rev-vdW-DF2 single point on a slab in our DFT code, with a search for lower electronic states, 3 runs (72 to 77 atoms): 15 to 297 s each on 16 vCPUs (AMD EPYC).", "r²SCAN+rVV10 single point on a slab in our DFT code, with a search for lower electronic states, 2 runs (72 to 77 atoms): 139 to 195 s each on 16 vCPUs (AMD EPYC).", "optB88-vdW single point on a slab in our DFT code, with a search for lower electronic states, 2 runs (72 to 77 atoms): 33 to 148 s each on 16 vCPUs (AMD EPYC, Intel Xeon).", "RPBE single point on a slab in our DFT code, with a search for lower electronic states, 2 runs (72 to 77 atoms): 36 to 38 s each on 16 vCPUs (AMD EPYC).", "searches for saddles and their ends with a learned potential, and not DFT (77 atoms): 6 s on one shared H100.", "rev-vdW-DF2 force constants of an adsorbate by finite differences in our DFT code (77 atoms): 874 s on 16 vCPUs (Intel Xeon)."]}